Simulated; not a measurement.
{"formula": "BaSb2O6", "space_group": "P-31m", "property": "relaxed structure and formation energy", "method": {"name": "r²SCAN", "program": "dft", "known_error": "On oxides and halides in our tests, it missed measured formation enthalpies by 0.07 eV per atom and volumes by 1% on average. Its competing phases and elements may have used any of our builds. Put on one zero, their energies agreed within 0.13 meV per atom in nine of ten, but about one magnetic run in fifty ended in another state."}, "notes": ["A learned potential took the relaxation's first steps, and DFT finished it. No distortion of lower symmetry was looked for, except any that an order of spins or orbitals brings, so the crystal may be unstable against one.", "The values with spin–orbit coupling rest on a further run, with no atom moved. All the others leave it out.", "The hull is built from a list of measured and predicted phases of these elements, in the same method. Most of those were relaxed by a learned potential and then loosely by DFT, which in a few left the potential's cell as it was.", "The formation energy is relative to bcc Ba, rhombohedral Sb and O₂ molecules.", "The gap in r²SCAN is typically 20 to 30% too narrow, by our tests."], "values": {"formation_energy_eV_per_atom": -2.075, "energy_above_hull_meV_per_atom": 0, "cohesive_energy_eV_per_atom": 4.76, "band_gap_eV": 3.79, "gap_is_direct": false, "least_direct_gap_eV": 3.92, "density_g_per_cm3": 5.56, "volume_Å3_per_atom": 15.83, "magnetic_order": "none", "formation_energy_with_spin_orbit_eV_per_atom": -2.067, "band_gap_with_spin_orbit_eV": 3.79, "least_direct_gap_with_spin_orbit_eV": 3.9, "dimensions_of_bonding": 3, "is_polar": false, "nearest_neighbours_Å": {"Sb–O": 2.0, "Ba–O": 2.72}, "neighbours": {"Ba": "6 O at 2.72 Å [BaO₆ octahedron, angles 82 to 98°]", "Sb": "6 O at 2.00 Å [SbO₆ octahedron, angles 79 to 99°]", "O": "2 Sb at 2.00 Å (101° apart) and 1 Ba at 2.72 Å"}, "shortest_distances_of_other_pairs_Å": {"Sb–Sb": 3.07}, "lowest_mixture_of_other_formulas": [{"formula": "Ba2Sb2O7", "space_group": "Imma", "share_of_atoms": 0.611, "formation_energy_eV_per_atom": -2.243, "structure_is_from": "the Materials Project"}, {"formula": "Sb2O5", "space_group": "C2/c", "share_of_atoms": 0.389, "formation_energy_eV_per_atom": -1.415}], "energy_above_that_mixture_meV_per_atom": -155}, "measured": ["Measured at 294 K: a = 5.304 Å and c = 5.760 Å (DeBoer et al., Acta Crystallographica C, 1994; COD 2009658). The relaxed volume is 1.6% larger. In the measured cell, the relaxed fractional coordinates put every atom within 0.06 Å of its measured place.", "Measured: volume 15.59 Å³/atom (294 K, diffraction)."], "structure": {"cell": {"a": 5.323, "c": 5.808}, "sites": [["Ba", "1a", 0, 0, 0], ["Sb", "2d", "1/3", "2/3", 0.5], ["O", "6k", 0.3851, 0, 0.6928]], "relaxed_in": "r²SCAN", "before_relaxation": {"source": "a measured one from the Crystallography Open Database", "space_group": "P-31m", "cell": {"a": 5.304, "c": 5.76}, "sites": [["Ba", "1a", 0, 0, 0], ["Sb", "2d", "1/3", "2/3", 0.5], ["O", "6k", 0.3875, 0, 0.6841]]}}, "notes_on_the_results": {"notes": ["Through its 6 O, Ba shares corners with 12 Sb. Through its 6 O, Sb shares edges with 3 Sb, and corners with 6 Ba.", "Learned potentials relaxed some other structures of this formula and put them higher, and DFT didn't calculate them, so one may still be lower. The nearest is in space group Fddd, and is estimated to lie about 50 meV per atom higher.", "The relaxed crystal is itself among the listed phases, one from the Materials Project, and the Materials Project or the COD lists a sample in its space group.", "No moments survive from a start with parallel spins.", "The band gap is indirect, from a point near k = (0.31, −0.15, 0.17) to Γ. The least direct gap lies at Γ. Here k is in the reciprocal axes of the conventional cell."]}, "run_times": {"relaxation_and_ground_state": ["r²SCAN single point, 3 runs (9 atoms): from 3 s (4×4×4 k-mesh) to 21 s (81 k-points, spin-polarised) on 4 vCPUs, summing to 33 s.", "r²SCAN relaxation (9 atoms, 81 k-points, 6 steps): 6 s on 4 vCPUs (AMD EPYC 9R45).", "r²SCAN single point with band energies, 3 runs (9 atoms, 81 k-points): from 5 s (bands at 27 k-points) to 12 s (bands at 67 k-points) on 4 vCPUs, summing to 24 s.", "r²SCAN+SOC single point with band energies (9 atoms, 4×4×4 k-mesh, bands at 11 k-points): 12 s on 4 vCPUs (Intel Xeon 6975P-C).", "Together these used 5.0 vCPU-minutes."]}}